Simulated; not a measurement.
{"formula": "RbNpVO6", "space_group": "C2", "property": "electric field gradients and quadrupole couplings", "method": {"name": "r²SCAN+U (U = 1 eV on Np and 1 eV on V)", "program": "dft", "known_error": "In our tests on 74 crystals, none a known magnet or with a U, 83 quadrupole couplings lay typically 10% from the measured ones, but small ones can be far off, and in four salts with nearly degenerate d orbitals Fe's Mössbauer splittings were mostly 1.6 to 3 times too large."}, "notes": ["The gradients are for atoms at rest. Vzz is the tensor's principal value of largest size. A coupling is the size of eQVzz/h, for the isotope's tabulated quadrupole moment Q (Stone, IAEA, INDC(NDS)-0833, 2021). A site's number counts its element's sites in the structure's order.", "Spin–orbit coupling is left out, which can move the gradients at and beside Np. In our tests it moved some heavy elements' by next to nothing, and Bi's in Bi₂Se₃ by over half.", "The gradients are those of the magnetic state, whose order, uneven filling of the orbitals or slight distortion can give a site a gradient or an asymmetry that the structure's symmetry forbids. Where it makes a site's atoms differ, the largest is given. An NQR line leaves out the hyperfine field of that order, which would split it.", "The remaining notes are on the crystal's structure and ground state.", "The ground state's moments on neptunium are the spins alone, without the orbital moments that spin–orbit coupling brings. The real moments on neptunium, and their order, may be quite different, or they may vanish.", "With spin–orbit coupling a gap in r²SCAN+U is usually too narrow, so it needn't be nearer the real one than the gap without.", "r²SCAN+U can choose the wrong magnetic order, or give one to a crystal that really has none."], "caution": "The crystal's structure or ground state is in some doubt; see the notes after the results.", "structure": {"cell": {"a": 5.059, "b": 11.057, "c": 6.083, "beta": 96.33}, "sites": [["Rb", "2a", 0, 0, 0], ["Np", "2b", 0, 0.7026, 0.5], ["V", "2b", 0, 0.4214, 0.5], ["O", "4c", 0.1416, 0.5243, 0.3414], ["O", "4c", 0.2468, 0.7035, 0.7314], ["O", "4c", 0.2479, 0.8406, 0.3498]], "relaxed_in": "r²SCAN+U (U = 1 eV on Np and 1 eV on V)", "starting_structure": "a calculated one from the Alexandria database"}, "values": {"sites": {"Rb": {"Vzz_1e21_V_per_m2": -2.96, "asymmetry": 0.56, "isotope": "87Rb", "quadrupole_coupling_size_MHz": 9.56, "highest_NQR_line_MHz": 5.02}, "Np": {"Vzz_1e21_V_per_m2": null}, "V": {"Vzz_1e21_V_per_m2": 5.88, "asymmetry": 0.48, "Vzz_axis": "at 43° to its shortest bond (to O)", "isotope": "51V", "quadrupole_coupling_size_MHz": 7.39, "highest_NQR_line_MHz": 1.55}, "O1": {"Vzz_1e21_V_per_m2": -3.24, "asymmetry": 0.4, "isotope": "17O", "quadrupole_coupling_size_MHz": 2.01, "highest_NQR_line_MHz": 0.585}, "O2": {"Vzz_1e21_V_per_m2": 2.58, "asymmetry": 0.05, "isotope": "17O", "quadrupole_coupling_size_MHz": 1.59, "highest_NQR_line_MHz": 0.478}, "O3": {"Vzz_1e21_V_per_m2": 2.49, "asymmetry": 0.63, "isotope": "17O", "quadrupole_coupling_size_MHz": 1.54, "highest_NQR_line_MHz": 0.433}}}, "ground_state": {"method": "r²SCAN+U", "program": "dft", "energy_above_hull_meV_per_atom": 0, "magnetic_order": "ferromagnetic", "kind_of_order_is_decided_in_this_method": false}, "notes_on_the_results": {"notes": ["In 10²¹ V/m², Vzz comes out as +93.1 (asymmetry 0.45) at Np. That isn't given as a value, since the f shell may be partly filled, and this calculation can't be relied on for which of its orbitals are filled.", "By Löwdin's projections, V's d orbitals hold 3.25 electrons, and dxy + dx²−y² − (dxz + dyz)/2 − dz² is +0.06, with z along the axis of Vzz. These counts move charge from anions to cations, so they compare only between sites with like neighbours, and to about 0.03 electron. A positive imbalance makes Vzz more positive, but uneven p orbitals, which aren't counted, often outweigh it.", "The remaining notes are on the crystal's structure and ground state.", "The magnetic order is undecided, since the lowest states are too close to rank with confidence.", "The gap depends on the order: in r²SCAN+U and on the same k-points, another state, with opposed spins and no net moment, has a gap that is 0.09 eV wider.", "The electrons with a U may settle in several states, and this is the lowest that a search found in this cell."]}, "run_times": {"this_property": ["r²SCAN+U single point with electric field gradients (9 atoms, 240 k-points, spin-polarised): 26 s on 16 vCPUs (Intel Xeon).", "r²SCAN+U single point (9 atoms, 240 k-points, spin-polarised): 36 s on 16 vCPUs (Intel Xeon).", "Together these used 17 vCPU-minutes."]}}